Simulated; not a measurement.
{"formula": "Zr4Ti2Sn3C3", "space_group": "C2/c", "property": "band gap", "method": {"name": "HSE06, without phonons or spin–orbit coupling", "program": "dft", "known_error": "In our tests HSE06 closed several narrow gaps, of up to 0.3 eV, and an optical one of 0.75 eV. A zero can also be false where the real crystal has a lower symmetry."}, "structure": {"cell": {"a": 9.951, "b": 5.743, "c": 14.688, "beta": 103.01}, "sites": [["Zr", "8f", 0.1124, 0.0821, 0.0867], ["Zr", "8f", 0.2205, 0.0836, 0.4132], ["Ti", "8f", 0.0579, 0.4165, 0.9224], ["Sn", "4e", 0, 0.895, 0.25], ["Sn", "8f", 0.1558, 0.4278, 0.2496], ["C", "4c", 0.25, 0.25, 0], ["C", "8f", 0.0805, 0.2586, 0.5]], "relaxed_in": "r²SCAN", "starting_structure": "a calculated one from the Open Quantum Materials Database"}, "values": {"band_gap_eV": 0.0, "band_gap_with_spin_orbit_eV": null}, "ground_state": {"method": "r²SCAN", "program": "dft", "energy_above_hull_meV_per_atom": 24, "band_gap_eV": 0.0, "band_gap_with_spin_orbit_eV": 0.0, "magnetic_order": "none"}, "notes_on_the_results": {"notes": ["HSE06 with spin–orbit coupling wasn't run, since so plain a metal would have no gap with it either."]}, "run_times": {"this_property": ["HSE06 single point with band energies (24 atoms, 50 k-points, bands at 14 k-points): 69 s on 32 vCPUs (Intel Xeon)."]}}